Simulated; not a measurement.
{"formula": "Y2Zr2O7", "space_group": "Fd-3m", "property": "Bader charges", "method": {"name": "r²SCAN, with Bader's analysis of the density", "program": "our DFT code", "known_error": "In our tests on over 100 crystals, our DFT code's and VASP's mean charges of an element differed by 0.01 e in the median, and by about 0.3 e at most, in perchlorates, where our DFT code's match a calculation with all the electrons."}, "notes": ["Sites are numbered by element in the order of the structure's list, and are given only where an element's atoms differ by 0.05 e or more.", "A Bader charge is not an oxidation state: in a salt it's usually smaller, and in an alloy it also counts how the atoms share the space.", "Our own script averages the atoms' charges, and gives any maximum of the density on a bond between two like atoms of a non-metal or metalloid to those atoms.", "The remaining notes are on the crystal's structure and ground state.", "The gap in r²SCAN is typically 20 to 30% too narrow, by our tests."], "caution": "The crystal's structure or ground state is in some doubt; see the notes after the results.", "structure": {"origin_choice": 2, "cell": {"a": 10.493}, "sites": [["Y", "16c", 0, 0, 0], ["Zr", "16d", 0.5, 0.5, 0.5], ["O", "8a", 0.125, 0.125, 0.125], ["O", "48f", 0.4099, 0.125, 0.125]], "relaxed_in": "r²SCAN", "starting_structure": "a calculated one from the Materials Project"}, "values": {"mean_charges_e": {"Y": 2.29, "Zr": 2.68, "O": -1.42}, "charges_of_unlike_sites_e": {"O1": -1.47, "O2": -1.41}, "mean_basin_volumes_Å3": {"Y": 12.7, "Zr": 10.0, "O": 14.1}}, "ground_state": {"method": "r²SCAN", "program": "our DFT code", "energy_above_hull_meV_per_atom": 55, "magnetic_order": "none"}, "notes_on_the_results": {"notes": ["The remaining notes are on the crystal's structure and ground state.", "Learned potentials relaxed some other structures of this formula and put them higher, and DFT didn't calculate them, so one may still be lower."]}, "run_times": {"this_property": ["Our DFT code, r²SCAN single point with Bader charges (22 atoms, 5×5×5 k-mesh): 12 s on 4 vCPUs (AMD EPYC)."]}}